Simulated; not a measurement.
{"formula": "K2Cd(SeO3)2", "space_group": "R-3m", "property": "band gap", "method": {"name": "HSE06, without phonons or spin–orbit coupling, but for the values that name the coupling", "program": "dft"}, "notes": ["HSE06's band edges were sought on its k-mesh, at points where the ground state's bands lie at or near their edges, and where its own levels pointed to a narrower gap. So a place that symmetry doesn't fix is usually taken from those bands, and is only rough.", "Coordinates of k are in the reciprocal axes of the conventional cell."], "values": {"band_gap_eV": 5.47, "gap_type": "indirect", "valence_top_at": "near k = (0.34, 0.31, 0.26)", "conduction_bottom_at": "Γ", "least_direct_gap_eV": 5.68, "least_direct_gap_at": "near k = (0.33, 0.29, 0.27)", "band_gap_with_spin_orbit_eV": 5.47}, "measured": ["Measured: band gap 4.77 eV (powder, UV-vis diffuse reflectance)."], "structure": {"cell": {"a": 5.699, "c": 18.914}, "sites": [["K", "6c", 0, 0, 0.196], ["Cd", "3a", 0, 0, 0], ["Se", "6c", 0, 0, 0.3762], ["O", "18h", 0.1561, 0.8439, 0.5861]], "relaxed_in": "r²SCAN", "starting_structure": "a measured one from the Crystallography Open Database"}, "ground_state": {"method": "r²SCAN", "program": "dft", "energy_above_hull_meV_per_atom": 0, "band_gap_eV": 4.48, "magnetic_order": "none"}, "notes_on_the_results": {"notes": ["Spin–orbit coupling doesn't change the gap in r²SCAN on this structure, and so is taken not to change HSE06's."], "on_the_method": {"known_error": "In our tests on crystals other than halides to which it gave 4 to 6 eV, HSE06 missed 14 measured band gaps by 0.4 eV on average, nearly always too narrow, and 28 edges of absorption by as much, either way."}}, "run_times": {"this_property": ["HSE06 single point with band energies (11 atoms, 36 k-points, bands at 4 k-points): 20 s on 16 vCPUs (AMD EPYC).", "r²SCAN+SOC single point with band energies (11 atoms, 4×4×4 k-mesh, with a search for the band edges over many further k-points): 7 s on 16 vCPUs (AMD EPYC).", "Together these used 7.2 vCPU-minutes.", "Of these, the runs added for a study of the band edges with spin–orbit coupling (methods run: r²SCAN+SOC) used 1.9 vCPU-minutes.", "A calculation may also rest on runs that weren't added for it."]}}